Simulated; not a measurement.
{"formula": "MnZrCl6", "space_group": "R-3", "property": "altermagnetism and spin splitting", "method": {"name": "r²SCAN+U+rVV10 (U = 1.7 eV on Mn)", "program": "dft", "known_error": "Its classing of a given order agreed with a second analysis for all 137 antiferromagnets in our tests, so it is as sure as the calculated order and structure."}, "notes": ["The remaining notes are on the crystal's structure and ground state.", "In our tests on five chlorides and bromides, the gap in r²SCAN with a U was up to 1.5 eV too narrow.", "r²SCAN+U+rVV10 can choose the wrong magnetic order, or give one to a crystal that really has none."], "values": {"is_altermagnet": false, "largest_spin_moment_within_a_sphere_μB": 4.49}, "structure": {"cell": {"a": 6.213, "c": 17.171}, "sites": [["Mn", "3a", 0, 0, 0], ["Zr", "3b", 0, 0, 0.5], ["Cl", "18f", 0.0061, 0.3414, 0.2493]], "relaxed_in": "r²SCAN+U+rVV10 (U = 1.7 eV on Mn)", "starting_structure": "a calculated one from the Alexandria database"}, "ground_state": {"method": "r²SCAN+U+rVV10", "program": "dft", "energy_above_hull_meV_per_atom": 23, "magnetic_order": "antiferromagnetic"}, "notes_on_the_results": {"notes": ["In the calculated order, spins are parallel out to 6.21 Å, and opposed in all of the Mn–Mn pairs at 6.75 Å and in all at 9.18 Å. The real crystal's pattern can be another.", "It isn't an altermagnet, since a translation takes one spin's atoms to the other's, which makes the two spins' bands the same at every k-point. None of the orders that were searched is one.", "The remaining notes are on the crystal's structure and ground state.", "The crystal lies 23 meV per atom above another structure of this formula, one from our own calculations in space group R3."]}}